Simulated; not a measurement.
{"formula": "Mg2AsPO7", "space_group": "Cm", "property": "band gap", "method": {"name": "HSE06, without phonons or spin–orbit coupling, but for the values that name the coupling", "program": "dft"}, "notes": ["Coordinates of k are in the reciprocal axes of the conventional cell."], "structure": {"cell": {"a": 6.47, "b": 8.403, "c": 4.658, "beta": 103.44}, "sites": [["Mg", "4b", 0, 0.1895, 0], ["As", "2a", 0.2641, 0, 0.6014], ["P", "2a", 0.7204, 0, 0.4131], ["O", "2a", 0.1172, 0, 0.2572], ["O", "2a", 0.5204, 0, 0.5487], ["O", "2a", 0.8999, 0, 0.6963], ["O", "4b", 0.2201, 0.35, 0.2286], ["O", "4b", 0.2612, 0.1672, 0.7937]], "relaxed_in": "r²SCAN", "starting_structure": "a calculated one from the Open Quantum Materials Database"}, "values": {"band_gap_eV": 6.23, "gap_type": "indirect", "valence_top_at": "zone-boundary point k = (0, 0, 0.5)", "conduction_bottom_at": "Γ", "least_direct_gap_eV": 6.43, "least_direct_gap_at": "Γ", "band_gap_with_spin_orbit_eV": 6.23}, "ground_state": {"method": "r²SCAN", "program": "dft", "energy_above_hull_meV_per_atom": 7, "band_gap_eV": 4.99, "magnetic_order": "none"}, "notes_on_the_results": {"notes": ["Spin–orbit coupling doesn't change the gap in r²SCAN on this structure, and so is taken not to change HSE06's."], "on_the_method": {"known_error": "In our tests on 19 crystals other than halides to which it gave over 6 eV, HSE06 missed the measured gap, mostly an edge of absorption, by 0.65 eV on average, and was usually too narrow."}}, "run_times": {"this_property": ["HSE06 single point with band energies (11 atoms, 48 k-points, bands at 4 k-points): 19 s on 16 vCPUs (AMD EPYC).", "r²SCAN+SOC single point with band energies (11 atoms, 80 k-points, with a search for the band edges over many further k-points): 26 s on 16 vCPUs (AMD EPYC).", "Together these used 12 vCPU-minutes.", "Of these, the runs added for a study of the band edges with spin–orbit coupling (methods run: r²SCAN+SOC) used 6.9 vCPU-minutes.", "A calculation may also rest on runs that weren't added for it."]}}